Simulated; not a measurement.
{"formula": "LiFeBr4", "space_group": "I-4", "property": "magnetic ordering temperature, exchange couplings and magnons", "method": {"name": "r²SCAN+U+rVV10 (U = 2.5 eV on Fe) fit to collinear orders' energies, with a classical Monte Carlo", "program": "The DFT code and UppASD 6.0.2", "known_error": "On oxides and fluorides with a U it was mostly too low, and came within a quarter of the measured ordering temperature for 7 of 9 in our first test but only 1 of 11 in a second, where it gave 0.1 to 2 times the measured one, and it was far too high for a ferromagnetic iodide."}, "notes": ["These values belong to the calculated collinear order, which may well not be the real one, and another order would have others.", "The couplings are from the energies of collinear orders, with the relaxed crystal held. 12 runs were made, in cells of up to 24 atoms. The k-meshes have 16 to 36 points.", "The model leaves out anisotropy, which can hold a collinear order against a small gain.", "The Curie–Weiss temperature is much rougher than an ordering temperature, and can have the wrong sign where couplings compete.", "A coupling's neighbours are the number of such pairs that an atom of its first site has, on average.", "With the same couplings, quantum spins S would have mean-field and Curie–Weiss temperatures (S + 1)/S times as large as these classical ones.", "With a U the couplings and magnons may still be too strong. Classical spins order too low, which can hide that in the temperature.", "The remaining notes are on the crystal's structure and ground state.", "In our tests on five chlorides and bromides, the gap in r²SCAN with a U was up to 1.5 eV too narrow.", "r²SCAN+U+rVV10 can choose the wrong magnetic order, or give one to a crystal that really has none."], "caution": "Some of these results are doubtful; see the notes after them.", "values": {"neel_temperature_K": null, "mean_field_temperature_K": null, "curie_weiss_temperature_K": -29, "model_keeps_the_order": false, "magnon_bandwidth_meV": null, "mean_spins_with_what_they_induce_μB": {"Fe": 5.0}, "chief_couplings": [{"pair": "Fe–Fe", "distance_Å": 5.71, "neighbours": 4, "spins": "half opposed", "J_meV": -0.14}, {"pair": "Fe–Fe", "distance_Å": 6.78, "neighbours": 8, "spins": "half opposed", "J_meV": -0.57}, {"pair": "Fe–Fe", "distance_Å": 8.08, "neighbours": 4, "spins": "opposed", "J_meV": -0.57}]}, "structure": {"cell": {"a": 5.712, "c": 10.882}, "sites": [["Li", "2a", 0, 0, 0], ["Fe", "2c", 0, 0.5, 0.25], ["Br", "8g", 0.2505, 0.2688, 0.1276]], "relaxed_in": "r²SCAN+U+rVV10 (U = 2.5 eV on Fe)", "starting_structure": "a calculated one from the Open Quantum Materials Database"}, "ground_state": {"method": "r²SCAN+U+rVV10", "program": "dft", "energy_above_hull_meV_per_atom": 32, "magnetic_order": "antiferromagnetic"}, "notes_on_the_results": {"notes": ["They are fitted to E = −Σ J e·e over pairs of unit vectors, so a positive J favours parallel spins. There are 3 couplings, out to 8.1 Å, which take in those of longer bonds. The fit misses the energies by 0.05 meV per spin, where those energies span 4.9 meV per spin. So large a misfit could hide weak couplings that matter, so the results are rough.", "All of one atom's couplings add up to: Fe +2.27 meV. In such a sum each counts as positive where it favours this order. In the model, parallel spins lie 4.8 meV per spin above this order, with the structure held.", "Cooled in UppASD, the model ends in a spiral or canted state, 0.51 meV per spin below this order. That gain is 30.9% of the cooled state's energy. In that state the Fe–Fe pairs at 6.78 Å that are parallel in this order have a mean cosine of −0.50, and the Fe–Fe pairs at 6.78 Å that are opposed in this order have a mean cosine of −0.50.", "In a classical Monte Carlo (UppASD) the cooled state orders at 7.1 K, against 13 K in mean field. Since that state isn't the collinear order that was calculated, neither of its temperatures is given as a value.", "The remaining notes are on the crystal's structure and ground state.", "Another structure of this formula, one from the Materials Project in space group P2_1/c, lies 9 meV per atom below the crystal."]}, "run_times": {"this_property": ["r²SCAN+U+rVV10 single point, 8 runs (spin-polarised): from 5 s to 35 s (both of those: 12 atoms, 32 k-points) on 16 vCPUs, summing to 83 s.", "r²SCAN+U+rVV10 single point, 4 runs (12 atoms, spin-polarised): from 24 s (36 k-points) to 34 s (30 k-points) on 4 vCPUs (Intel Xeon), summing to 1.9 min.", "UppASD, classical Heisenberg Monte Carlo temperature scan with the model's ground state (2 spins and 16 couplings per cell, supercells of some thousands of spins): 21 s on 16 vCPUs (Intel Xeon).", "Together these used 35 vCPU-minutes."]}}